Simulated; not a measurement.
{"formula": "InAl3P4", "space_group": "P-43m", "property": "effective masses", "method": {"name": "r²SCAN without spin–orbit coupling or phonons, as the bare bands' conductivity masses, averaged over each edge's carriers at 300 K", "program": "The DFT code and BoltzTraP2 26.3.1", "known_error": "In our tests against HSE06 with spin–orbit coupling, r²SCAN's mean masses were 8% off for the electrons of 12 semiconductors and 13% off for the holes of nine, which were mostly too light."}, "notes": ["The distance to the next band is the least at one k-point, among the states within 0.1 eV of the edge.", "Spin–orbit coupling on its heavy atoms can change the masses markedly.", "Spin–orbit coupling splits a degenerate valence top, and in our tests on nine cubic crystals made the holes' density-of-states mass 1.8 times lighter.", "The remaining notes are on the crystal's structure and ground state.", "The gap in r²SCAN is typically 20 to 30% too narrow, by our tests."], "values": {"electron_mass_mₑ": 0.47, "electron_density_of_states_mass_mₑ": 1.2, "effective_density_of_conduction_states_at_300_K_per_cm3": 3.3e+19, "conduction_bottom_at": "Γ", "distance_to_the_next_conduction_band_eV": 0.0, "hole_mass_mₑ": 0.65, "hole_density_of_states_mass_mₑ": 2.8, "effective_density_of_valence_states_at_300_K_per_cm3": 1.2e+20, "valence_top_at": "Γ", "distance_to_the_next_valence_band_eV": 0.0}, "structure": {"cell": {"a": 5.58}, "sites": [["In", "1a", 0, 0, 0], ["Al", "3c", 0, 0.5, 0.5], ["P", "4e", 0.261, 0.261, 0.261]], "relaxed_in": "r²SCAN", "starting_structure": "an ordered model of a disordered alloy, made by putting other elements into a structure from the Materials Project or the Crystallography Open Database and relaxing it with the learned potential PET-OMat"}, "ground_state": {"method": "r²SCAN", "program": "dft", "energy_above_hull_meV_per_atom": 12, "magnetic_order": "none"}, "notes_on_the_results": {"notes": ["Three bands meet at the conduction bottom.", "Three bands meet at the valence top."]}, "run_times": {"this_property": ["r²SCAN single point with band energies, 3 runs (8 atoms, 54 k-points): from 4 s (bands at 1 k-point) to 9 s (bands at 121 k-points) on 4 vCPUs (AMD EPYC), summing to 21 s.", "r²SCAN single point with band energies, 4 runs (8 atoms, 54 k-points): from 6 s (bands at 246 k-points) to 10 s (bands at 248 k-points) on 16 vCPUs (AMD EPYC), summing to 32 s.", "BoltzTraP2, band interpolation and Boltzmann transport (8 atoms, 7 bands, 619 irreducible k-points): 24 s on 4 vCPUs (AMD EPYC).", "Together these used 12 vCPU-minutes."]}}